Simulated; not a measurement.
{"formula": "HfZr2NiRh2In3", "space_group": "Amm2", "property": "plasma frequency and Fermi velocity", "method": {"name": "r²SCAN", "program": "The DFT code and BoltzTraP2 26.3.1", "known_error": "In our tests on 28 metals, its plasma frequencies missed the measured ones by 13% in the median and were mostly too high, most of all in the magnets Fe and FeSn, at 1.7 and 2.6 times the measured."}, "notes": ["BoltzTraP2 interpolated the bands from 228 irreducible k-points. The sums over the Fermi surface are at 300 K, without spin–orbit coupling. The plasma frequency is Drude's, unscreened. All electrons are taken to have one mean free path λ, which isn't calculated. Correlations that make electrons heavier are left out."], "values": {"plasma_frequency_eV": 2.5, "rms_fermi_velocity_1e5_m_per_s": 3.3, "resistivity_times_mean_free_path_1e-16_ohm_m2": 29.2, "lowest_plasma_frequency_eV": 1.27, "highest_plasma_frequency_eV": 3.93, "resistivity_times_mean_free_path_along_best_axis_1e-16_ohm_m2": 12.8, "resistivity_times_mean_free_path_along_worst_axis_1e-16_ohm_m2": 83.8}, "structure": {"cell": {"a": 3.361, "b": 12.975, "c": 7.537}, "sites": [["Hf", "2a", 0, 0, 0], ["Zr", "4d", 0, 0.2006, 0.3995], ["Ni", "2a", 0, 0, 0.5991], ["Rh", "4e", 0.5, 0.1653, 0.098], ["In", "2b", 0.5, 0, 0.3386], ["In", "4e", 0.5, 0.1302, 0.73]], "relaxed_in": "r²SCAN", "starting_structure": "a calculated one from the Open Quantum Materials Database"}, "ground_state": {"method": "r²SCAN", "program": "dft", "energy_above_hull_meV_per_atom": 4, "magnetic_order": "none"}, "notes_on_the_results": {"notes": ["The plasma frequency is 3.93 eV along a, 1.30 along b and 1.27 along c, with a root mean square of 2.50. On their own k-mesh, these sums have 0.40 states per eV and atom at the Fermi level.", "The resistivity times λ is 12.8 × 10⁻¹⁶ Ω m² along a, 77.8 along b and 83.8 along c, with a harmonic mean of 29.2."]}, "run_times": {"this_property": ["r²SCAN single point with band energies (9 atoms, 252 k-points, bands at 86 k-points): 31 s on 4 vCPUs (AMD EPYC).", "r²SCAN single point with band energies, 2 runs (9 atoms, 252 k-points): 22 s (bands at 228 k-points) and 27 s (bands at 320 k-points) on 16 vCPUs (AMD EPYC).", "BoltzTraP2, band interpolation and Boltzmann transport, 2 runs (9 atoms, 6 bands): 5 s (228 irreducible k-points) and 6 s (86 irreducible k-points) on 4 vCPUs (AMD EPYC).", "Together these used 16 vCPU-minutes."]}}